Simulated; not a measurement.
{"formula": "K2TlAcO4", "space_group": "P2/m", "property": "spin–orbit splittings at the band edges", "method": {"name": "r²SCAN with spin–orbit coupling", "program": "dft", "known_error": "In our tests on 11 semiconductors with no atom heavier than tellurium, r²SCAN's split-off energies were typically 5% under the measured ones (in Carrier and Wei, arXiv:cond-mat/0403409), while its gaps are usually too narrow, and its spin splittings have had only one test against measurement (Sakano et al., arXiv:1205.3005)."}, "notes": ["The bands, and so the gap, were made self-consistent with spin–orbit coupling, with no atom moved.", "The crystal has an inversion, which with time reversal keeps every level twofold, so no band's spins are split.", "Coordinates of k are in the reciprocal axes of the conventional cell.", "The remaining notes are on the crystal's structure and ground state.", "With spin–orbit coupling a gap in r²SCAN is usually too narrow, so it needn't be nearer the real one than the gap without."], "structure": {"cell": {"a": 6.168, "b": 3.701, "c": 6.633, "beta": 108.88}, "sites": [["K", "1a", 0, 0, 0], ["K", "1e", 0.5, 0.5, 0], ["Tl", "1f", 0, 0.5, 0.5], ["Ac", "1g", 0.5, 0, 0.5], ["O", "2m", 0.2181, 0, 0.7024], ["O", "2n", 0.2516, 0.5, 0.2974]], "relaxed_in": "r²SCAN", "starting_structure": "a calculated one from the Alexandria database"}, "values": {"r²SCAN_gap_without_the_coupling_eV": 1.04, "r²SCAN_gap_with_the_coupling_eV": 0.87, "valence_top_at": "zone-boundary point k = (0, 0.5, 0)", "conduction_bottom_at": "Γ", "valence_spin_splitting_meV": 0, "valence_spin_splitting_coefficient_α_eV_Å": 0, "conduction_spin_splitting_meV": 0, "conduction_spin_splitting_coefficient_α_eV_Å": 0}, "ground_state": {"method": "r²SCAN", "program": "dft", "energy_above_hull_meV_per_atom": 62, "magnetic_order": "none"}, "notes_on_the_results": {"notes": ["Without the coupling, neither edge is a threefold level that lies clear of the other bands, so no split-off energy is given.", "The remaining notes are on the crystal's structure and ground state.", "At its size, the gap in r²SCAN is typically 20 to 40% too narrow, by our tests, and can be under half the real one."]}, "run_times": {"this_property": ["r²SCAN+SOC single point with band energies (8 atoms, 60 k-points, with a search for the band edges over many further k-points): 2.1 min on 16 vCPUs (Intel Xeon)."]}}